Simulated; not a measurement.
{"material": "amorphous Ti₄₈Al₂₉Nb₂₃ oxide", "family": "optical oxide films and glasses", "design": {"base": "Ti", "second": "Al", "second_percent": 29, "third": "Nb", "third_percent": 23, "fourth": null, "fourth_percent": 0}, "nominal_atomic_percent": {"Al": 9.76, "Nb": 7.74, "O": 66.33, "Ti": 16.16}, "method": "One cell of this glass, which learned potentials quenched from the melt and DFT then relaxed. One cell's values scatter about the glass's. Springs kept the hot anions from pairing. So fast a quench leaves more disorder than a real glass has, and the composition may really crystallise or unmix. VASP then calculated the cells in r²SCAN+rVV10 at one k-point, without spin. A cell counts as relaxed if no force is over 0.15 eV/Å. A learned potential proposes how the ions follow a strain or a field, and directions in which it slides are pinned. That can leave one cell's modulus a fifth too high. The moduli are Voigt's averages, an upper bound. Neighbours are counted within 1.32 times the cation's usual distance to its three nearest anions, and their means are over the cations. The mean bond length averages each kind of bond's median. The formation energy is from the elements' crystals and molecules, whose runs had their own cutoff and k-meshes, with no correction. The electrons' responses are plain r²SCAN's. The spectrum is of independent electrons on a finer mesh, with the empty bands raised by HSE06's shift. Tauc's line is fitted where α is 30,000 to 200,000 per cm, and no gap is given where it ends well below the cells' lowest transitions. The index is at 633 nm, from ε∞ in a finite field, with that spectrum's dispersion.", "check_against_measurements": {"summary": "Against measurements on dense films and bulk glasses of oxides and oxynitrides, this method's mean error, and its root-mean-square error in a change, were: density 1% low and 5% (45 cases); Young's modulus 18% low and 21% (29 cases); index 1% high and 3% (34 cases); dielectric constant κ 3% low and 37% (76 cases); Tauc gap 13% low and 23% (31 cases, and 1 with no value). Over amorphous materials of all sorts, they were 1% high and 2% for 50 bond lengths, and 1% high and 13% for 53 coordination numbers. No formation energy or thermal conductivity was compared.", "properties": {"density": {"bar": "met", "least_change_taken_as_resolved": "12%"}, "Young's modulus": {"bar": "missed, with an error in a change of 21% (23% among films), against a bar of 11% and 64% for predicting no change", "least_change_taken_as_resolved": "26%"}, "refractive index": {"bar": "missed, with an error in a change of 4.1% among films, against a bar of 3.5% and 19% for predicting no change", "least_change_taken_as_resolved": "7%"}, "dielectric constant κ": {"bar": "missed, with an error in a change of 37% (45% among films), against a bar of 15% and 90% for predicting no change", "least_change_taken_as_resolved": "57%"}, "Tauc gap": {"bar": "missed, with an error in a change of 23%, against a bar of 9% and 39% for predicting no change", "least_change_taken_as_resolved": "26%"}, "mean bond length": {"bar": "missed, with an error in a change of 2.7% among films, against a bar of 2% and 22% for predicting no change", "least_change_taken_as_resolved": "4%"}, "mean coordination number": {"bar": "missed, with an error in a change of 13% (15% among films), against a bar of 10% and 69% for predicting no change", "least_change_taken_as_resolved": "17%"}}}, "atoms_in_the_cell": {"Al": 10, "Nb": 8, "O": 67, "Ti": 16}, "density_g_per_cm3": 4.03, "youngs_modulus_gpa": 129.086, "mean_coordination": 5.324, "mean_bond_length_angstrom": 1.929, "formation_energy_ev_per_atom": -3.133, "static_dielectric_constant": 18.585, "refractive_index": 2.186, "tauc_gap_ev": 4.086, "bulk_modulus_gpa": 105.967, "shear_modulus_gpa": 49.764, "electronic_dielectric_constant": 4.537, "hse06_gap_between_levels_at_gamma_ev": 4.048, "failures": [], "structure_from_the_learned_potential": {"cubic_cell_side_angstrom": 10.524, "positions_angstrom": {"Al": [[7.747, 7.537, 2.691], [3.462, 10.018, 8.327], [1.674, 9.988, 10.21], [6.58, 4.694, 10.241], [1.708, 2.7, 0.932], [9.881, 5.877, 2.31], [7.805, 5.039, 7.868], [0.778, 3.366, 3.794], [8.092, 5.709, 5.142], [3.977, 1.074, 5.869]], "Nb": [[5.475, 7.47, 6.864], [2.041, 7.971, 2.564], [0.285, 8.862, 8.078], [4.953, 6.983, 1.765], [6.241, 2.83, 4.328], [8.529, 0.462, 3.639], [3.2, 4.615, 7.88], [5.599, 9.534, 3.755]], "O": [[8.547, 0.107, 5.538], [4.593, 6.922, 5.45], [6.666, 3.745, 8.659], [9.997, 4.176, 2.938], [0.459, 9.604, 6.168], [6.841, 6.974, 1.214], [1.724, 10.371, 8.22], [1.03, 9.122, 3.695], [5.089, 7.78, 10.329], [8.348, 6.028, 3.381], [5.574, 10.211, 1.826], [5.02, 5.068, 0.515], [9.002, 9.251, 7.702], [8.196, 2.475, 3.84], [10.458, 0.765, 4.169], [7.289, 6.066, 9.328], [9.921, 7.681, 9.603], [4.383, 0.698, 7.541], [9.324, 7.595, 1.819], [9.529, 7.026, 5.26], [0.995, 6.508, 2.58], [2.252, 5.71, 9.343], [6.508, 0.705, 4.104], [4.25, 5.566, 2.942], [6.679, 4.547, 4.698], [7.678, 1.387, 1.82], [10.372, 10.148, 9.738], [3.574, 2.326, 0.865], [4.481, 6.081, 8.214], [6.3, 8.961, 5.785], [10.162, 5.356, 0.604], [2.134, 7.089, 4.69], [7.733, 9.258, 3.308], [2.301, 4.328, 1.422], [3.487, 10.185, 10.111], [2.115, 4.386, 4.161], [7.83, 9.252, 0.176], [6.067, 7.601, 3.367], [9.692, 10.432, 2.027], [0.162, 2.873, 5.389], [1.09, 9.042, 1.166], [9.868, 2.512, 0.837], [8.426, 1.288, 9.765], [0.823, 7.346, 7.142], [9.428, 4.553, 8.62], [4.023, 3.126, 8.5], [2.246, 1.329, 5.792], [1.03, 3.232, 9.816], [10.318, 1.862, 7.701], [5.706, 1.269, 10.032], [3.691, 4.65, 6.126], [3.952, 8.282, 2.925], [1.886, 8.313, 9.408], [2.847, 0.002, 2.213], [3.114, 7.177, 0.933], [1.271, 1.031, 0.425], [1.338, 2.145, 2.653], [6.97, 1.047, 7.539], [7.07, 6.288, 6.688], [1.283, 4.427, 7.404], [4.226, 10.265, 4.753], [5.172, 2.373, 5.804], [3.981, 8.418, 7.887], [6.61, 8.637, 8.293], [5.033, 2.957, 2.951], [7.504, 4.062, 1.042], [8.702, 4.48, 6.329]], "Ti": [[10.249, 3.628, 7.012], [6.87, 7.802, 9.873], [0.525, 7.868, 5.336], [7.231, 0.534, 0.329], [0.409, 4.98, 9.65], [0.913, 0.265, 2.561], [3.248, 5.63, 4.603], [3.334, 7.238, 9.503], [7.543, 9.956, 6.912], [8.668, 3.14, 1.97], [0.559, 0.991, 6.022], [10.236, 1.595, 9.753], [4.091, 0.558, 1.09], [9.706, 8.755, 0.486], [3.997, 4.024, 1.689], [5.696, 2.037, 8.348]]}}, "structure_relaxed_by_dft": {"cubic_cell_side_angstrom": 10.551, "positions_angstrom": {"Al": [[7.765, 7.565, 2.708], [3.476, 10.052, 8.361], [1.679, 10.006, 10.243], [6.589, 4.7, 10.257], [1.73, 2.709, 0.926], [9.897, 5.901, 2.325], [7.836, 5.054, 7.886], [0.784, 3.388, 3.803], [8.108, 5.713, 5.154], [3.992, 1.07, 5.894]], "Nb": [[5.491, 7.49, 6.89], [2.034, 7.986, 2.559], [0.29, 8.904, 8.098], [4.968, 7.01, 1.764], [6.253, 2.833, 4.328], [8.55, 0.467, 3.644], [3.219, 4.619, 7.91], [5.604, 9.562, 3.766]], "O": [[8.557, 0.106, 5.544], [4.609, 6.923, 5.472], [6.699, 3.747, 8.679], [10.025, 4.194, 2.948], [0.454, 9.644, 6.197], [6.864, 7.0, 1.223], [1.735, 10.393, 8.263], [1.039, 9.14, 3.709], [5.111, 7.798, 10.359], [8.363, 6.045, 3.396], [5.563, 10.226, 1.838], [5.032, 5.086, 0.508], [9.03, 9.296, 7.737], [8.228, 2.472, 3.84], [10.487, 0.775, 4.183], [7.304, 6.07, 9.351], [9.922, 7.703, 9.646], [4.396, 0.705, 7.57], [9.348, 7.623, 1.838], [9.567, 7.049, 5.258], [1.004, 6.513, 2.576], [2.25, 5.728, 9.348], [6.52, 0.709, 4.102], [4.273, 5.588, 2.931], [6.701, 4.545, 4.71], [7.708, 1.384, 1.811], [10.405, 10.164, 9.78], [3.581, 2.33, 0.883], [4.488, 6.101, 8.247], [6.311, 8.978, 5.81], [10.158, 5.365, 0.619], [2.142, 7.094, 4.698], [7.74, 9.285, 3.318], [2.317, 4.352, 1.385], [3.495, 10.197, 10.15], [2.155, 4.381, 4.139], [7.842, 9.279, 0.187], [6.071, 7.621, 3.373], [9.723, 10.462, 2.042], [0.169, 2.898, 5.399], [1.096, 9.077, 1.179], [9.883, 2.508, 0.834], [8.461, 1.269, 9.782], [0.816, 7.377, 7.168], [9.476, 4.587, 8.638], [4.057, 3.132, 8.535], [2.256, 1.318, 5.806], [1.024, 3.249, 9.849], [10.358, 1.87, 7.717], [5.724, 1.28, 10.06], [3.69, 4.669, 6.151], [3.951, 8.304, 2.922], [1.861, 8.325, 9.446], [2.848, 0.015, 2.227], [3.121, 7.209, 0.924], [1.279, 1.04, 0.41], [1.32, 2.167, 2.642], [6.983, 1.033, 7.567], [7.081, 6.294, 6.701], [1.308, 4.419, 7.414], [4.236, 10.282, 4.78], [5.179, 2.371, 5.804], [3.985, 8.447, 7.915], [6.638, 8.631, 8.314], [5.05, 2.97, 2.949], [7.513, 4.062, 1.032], [8.739, 4.502, 6.347]], "Ti": [[10.289, 3.642, 7.037], [6.898, 7.811, 9.903], [0.538, 7.892, 5.359], [7.254, 0.537, 0.315], [0.408, 5.009, 9.698], [0.916, 0.273, 2.576], [3.269, 5.645, 4.61], [3.334, 7.267, 9.526], [7.568, 9.98, 6.928], [8.688, 3.154, 1.969], [0.557, 1.005, 6.02], [10.277, 1.602, 9.781], [4.097, 0.56, 1.098], [9.719, 8.783, 0.491], [4.009, 4.044, 1.687], [5.714, 2.043, 8.374]]}}, "run_times": ["melt and quench on the learned potential PET-MAD-S 1.6 (with VASP's single points, to correct its pressure), 6 runs (101 to 104 atoms): 3,572 to 3,899 s each on 4 vCPUs (Intel Xeon).", "r²SCAN+rVV10 relaxation in VASP, 6 runs (101 to 104 atoms): 342 to 1,423 s each on 16 vCPUs (AMD EPYC, Intel Xeon).", "r²SCAN response to a field in VASP, 4 runs (101 to 104 atoms): 1,622 to 2,593 s each on 16 vCPUs (AMD EPYC, Intel Xeon).", "r²SCAN+rVV10 force constants in VASP, 4 runs (101 to 104 atoms): 751 to 1,447 s each on 16 vCPUs (AMD EPYC, Intel Xeon).", "r²SCAN+rVV10 elastic constants in VASP, 6 runs (101 to 104 atoms): 891 to 2,250 s each on 16 vCPUs (AMD EPYC, Intel Xeon).", "HSE06 levels in VASP, 4 runs (101 to 104 atoms): 195 to 304 s each on 16 vCPUs (AMD EPYC, Intel Xeon).", "r²SCAN optical spectrum in VASP, 4 runs (101 to 104 atoms): 723 to 847 s each on 16 vCPUs (AMD EPYC, Intel Xeon)."]}